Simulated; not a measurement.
{"formula": "Dy2O3", "space_group": "Ia-3", "property": "the gap and the moments in a hybrid functional", "method": {"name": "a hybrid functional, starting from the crystal as relaxed in r²SCAN", "program": "dft", "settings": {"hybrid": "B3LYP"}, "run_in": "B3LYP", "as_run": ["The DFT code calculated the crystal as relaxed in r²SCAN, with no atom moved, in B3LYP, which has 20% exact exchange at every range, with parameters fitted to molecules."], "in_general": "Bands and any moments are made self-consistent in the hybrid from the ground state's magnetic order, with atoms held and without spin–orbit coupling. The less a crystal screens, the more exact exchange it needs. In our tests against 125 nonmagnetic solids' measured gaps, HSE06 was mostly nearer where PBE0 gave under 5 eV, which averaged 0.5 too wide. PBE0 was nearer above. Beyond 6.5 eV both fell short. The DFT code gives the levels and the moments, and our own scripts find the band edges among them.", "caveats": ["The 4f electrons of Dy are held in the core, so these bands lack their levels, some of which may really lie inside a gap.", "Our PAW files hold the 4f electrons of Dy in the core, as those of a trivalent ion, so its 4f moments and levels are left out unless a method treats that shell by name."]}, "notes": ["The DFT code calculated the crystal as relaxed in r²SCAN, with no atom moved, in B3LYP, which has 20% exact exchange at every range, with parameters fitted to molecules.", "The 4f electrons of Dy are held in the core, so these bands lack their levels, some of which may really lie inside a gap."], "structure": {"cell": {"a": 10.598}, "sites": [["Dy", "8a", 0, 0, 0], ["Dy", "24d", 0.2825, 0, 0.25], ["O", "48e", 0.0986, 0.141, 0.6295]], "relaxed_in": "r²SCAN", "starting_structure": "a calculated one from the Materials Project"}, "values": {"band_gap_by_B3LYP_in_eV": 5.9}, "notes_on_the_results": {"notes": ["Band gap (B3LYP): 5.90 eV, indirect, from a point near k = (0.5, 0, 0) to Γ. At their nearest, the two edges' k-points lie 0.30 Å⁻¹ apart. The least direct gap is 5.93 eV, at Γ. r²SCAN's own gap is 4.50 eV, and its least direct gap is 4.52 eV. Here k is in the reciprocal axes of the conventional cell."]}, "run_times": {"this_calculation": ["B3LYP single point with band energies (40 atoms, 2×2×2 k-mesh, bands at 2 k-points): 1.9 min on 16 vCPUs (AMD EPYC)."]}}